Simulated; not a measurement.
{"formula": "Ta2RuPd6", "space_group": "C2/m", "property": "optical response and colour of a metal", "method": {"name": "r²SCAN", "program": "dft", "known_error": "In our tests on 21 metals, its reflectance near 633 nm missed the measured one by 4 percentage points in the median, but by 19 to 28 in copper, TiN and AuAl₂, and in an earlier test by 38 in VN."}, "notes": ["The spectrum is that of independent particles, without local fields or spin–orbit coupling. The free electrons' damping isn't calculated, but taken as 0.1 eV. The transitions between bands are smeared by 0.1 eV, and their lifetimes, which would smooth peaks and dips, are left out.", "A reflectance is a flat surface's at normal incidence, and the colour is that of its mirror reflection in daylight. They and ε are means over polarisations. The film is free-standing and has that mean ε, and the sunlight is AM1.5G. The sphere is far smaller than the wavelength, and a value for a range is a mean over photon energy. The dip is the lowest clear local minimum from 390 to 750 nm, and its place is only rough.", "The lowest plasmon is taken as the first energy at which ε₁ rises through zero with an ε₂ under 2, or under 5 if that zero is sharp. The strongest peak of energy loss can lie far higher. Over 8 eV ε₁ often grazes zero, so the plasmon can be many eV wide, and another zero could have counted. Its energy hasn't been tested against measurement."], "structure": {"cell": {"a": 12.021, "b": 3.834, "c": 6.258, "beta": 108.66}, "sites": [["Ta", "4i", 0.4429, 0, 0.6916], ["Ru", "2a", 0, 0, 0], ["Pd", "4i", 0.1054, 0, 0.6614], ["Pd", "4i", 0.2198, 0, 0.3352], ["Pd", "4i", 0.3343, 0, 0.0003]], "relaxed_in": "r²SCAN", "starting_structure": "a calculated one from the Alexandria database"}, "values": {"unscreened_plasma_energy_of_free_electrons_eV": 3.53, "least_unscreened_plasma_energy_over_polarisations_eV": 3.13, "polarisation_of_plasmon_and_onset": "in the direction in which the crystal conducts best", "lowest_plasmon_eV": 10.25, "interband_onset_eV": null, "reflectance_percent": {"450 nm": 57, "550 nm": 57, "633 nm": 57, "650 nm": 58}, "permittivity_at_633_nm": {"ε1": 1.9, "ε2": 26}, "dip_in_reflectance": {"wavelength_nm": 410, "reflectance_percent": 56}, "interband_ε2": {"0.5 eV": 81, "0.75 eV": 56, "1 eV": 40, "1.25 eV": 41, "1.5 eV": 35, "2 eV": 26, "3 eV": 22, "5 eV": 9.2}, "colour_CIELAB": {"L*": 80, "a*": 0, "b*": 0, "C*": 0}, "sunlight_absorbed_by_an_opaque_piece_percent": 38, "daylight_through_a_10_nm_film_percent": 16, "width_of_hyperbolic_range_eV": 0.0, "absorption_of_a_small_sphere_in_water_um2_per_um3": {"400 to 700 nm": 10, "700 to 1350 nm": 3.8}, "mean_interband_ε2_from_800_to_2500_nm": 47}, "ground_state": {"method": "r²SCAN", "program": "dft", "energy_above_hull_meV_per_atom": 73, "magnetic_order": "none"}, "notes_on_the_results": {"notes": ["The free electrons' plasma energy is 3.53 eV (3.7 along b, 3.7 at 6° from a and 3.1 nearly perpendicular to the ab plane). The plasmon is given for light polarised in the direction in which the crystal conducts best. That polarisation's ε₁ first rises through zero at 1.04 eV, but with an ε₂ of 37 that is too damped to count as a plasmon. The lowest zero that is sharp, or has little loss, is the plasmon at 10.25 eV.", "For light polarised in the direction in which the crystal conducts best, the ε₂ of the transitions between bands is already over 1 at 0.3 eV, the lowest energy that is looked at, so no onset is given. A clear window, in which it stays under 1 just above the plasmon, is looked for only where the plasmon lies under 5 eV.", "At 633 nm, by axis, ε is −4.3 + 23i at 27° from a, 4.5 + 28i at 46° from c and 5.5 + 27i along b. Depending on the polarisation, the reflectance runs from 56 to 59%, a contrast of 3 points.", "The absorption of a small sphere of it in water has no strong, clear peak between 0.5 and 5 eV, but rises to 54 μm² per μm³ by 5 eV. The sphere's plasmon needs ε₁ near −3.5 and a small ε₂.", "From 0.89 eV to 3.23 eV, ε₁ is negative for one polarisation and positive for another. But to count as hyperbolic it has to be larger in size than ε₂ in both, and no such range is 0.05 eV wide. Within that stretch it comes nearest at 1.46 eV, where ε is −8.4 + 41i at 10° from a and 6.6 + 32i along b."]}, "run_times": {"this_property": ["r²SCAN single point with independent-particle optics (9 atoms, 525 k-points, 164 bands, k·p interpolation between the k-points): 2.0 min on 16 vCPUs (Intel Xeon)."]}}